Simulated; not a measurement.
{"material": "ScAs on AlGaN₂(000-1)", "family": "contacts to nitride semiconductors", "design": {"semiconductor": "AlGaN2", "face": "(000-1)", "contact": "ScAs"}, "name": "ScAs on AlGaN₂(000-1)", "semiconductor": "AlGaN2", "semiconductor_face": "(000-1)", "contact": "ScAs", "contact_structure": "rock salt", "contact_space_group": "Fm-3m", "spin": "none, so any magnetic order is left out", "terminating_element": null, "segregated_element": null, "method": "Periodic cells of alternating semiconductor and contact, each with two interfaces and its own orientation of the contact, which takes the strain. The learned potential PET-MAD chose each cell's endings and arrangement. Our DFT code then relaxed all but the semiconductor's middle in r²SCAN (PAW, 480 eV). A barrier joins r²SCAN's Fermi level to the bulk's HSE06 band edges through the electrostatic potential in that middle, with spin–orbit coupling in the valence edge. It is the named face's, and the interface energy is the mean of that face's and the opposite one's. The interface energy is against the bulk semiconductor and the strained contact, whose strain energy is the learned potential's, at the chemical potentials given, which are in the middle of any range that is left free, and against the pure element for any added atoms. That with no reservoir has each cell at the potentials that favour it least, of those that the two crystals allow with the difference between the two mixed elements held as given. A relaxation has settled once its forces are under 0.12 eV/Å and the next step promises under 0.03 eV, or once they are under 0.35 eV/Å and two steps have gained under 0.03 eV.", "check_against_measurements": {"summary": "This method failed its comparison with measurements on such contacts. Against published electron barriers of 13 contacts on GaN and AlN, it was 1.16 eV off (root mean square), though studies of n-type and p-type layers differ by more than that among themselves. Within one study, the difference between two contacts was 1.00 eV off, which is worse than the 0.42 eV of predicting none. AlGaN₂, BN, most compounds and interface energies are unchecked. That comparison came before the search was made to favour stoichiometric faces, and a rerun of most of its cases was still worse than predicting none. The calculated gaps of GaN and AlN are 3.15 and 5.61 eV, against a measured 3.43 (Liu et al., MRS Proceedings) and 6.02 (Physical Review B 82, 075208, 2010). So these values are this method's, and aren't known to be a real contact's.", "properties": {}}, "notes": ["across this face the ordered alloy is a stack of pure planes, and each face is tried with only three of its four endings, so which parent compound's layer the contact meets, and a surplus of up to a plane, needn't be a preference", "on this polar face the barrier is rough, as the potential's slope in the semiconductor's middle is followed in a straight line to the face", "arsenic's chemical potential is against its layers as r²SCAN relaxed them, which lie much further apart than in grey arsenic", "every interface is clean and at 0 K; the search lets the outer 3 to 4 Å of each crystal mix, which for a reactive metal can take up most or all of the contact, as that may be only 11 Å thick", "the search is short and can miss the lowest arrangement, and the barriers have no image lowering or band bending", "the k-mesh is shifted to leave out the zone's centre, so states at a band's very edge aren't sampled; a negative barrier means that the Fermi level lies in the band, and its size is rough", "VASP supplied the band edges' small steps from the k-mesh to the true extrema, and the spin–orbit shift", "the two mixed elements' chemical potentials differ as the energies of formation of AlN and GaN do, or as nearly as the contact allows", "in choosing the cells, any more or less N than a stoichiometric face has was priced at whichever end of the semiconductor's range of chemical potentials favours it least", "AlGaN₂ is an ordered crystal, which stands for the alloy with equal parts", "the search could add or remove outer atoms, so the element that meets the contact needn't be the one that usually ends this face"], "caution": "Some of these results are doubtful; see the notes after them.", "electron_barrier_eV": 1.97, "hole_barrier_eV": 2.21, "hse06_band_gap_eV": 4.18, "interface_energy_J_per_m2": 1.1, "interface_energy_with_no_reservoir_J_per_m2": 2.86, "values_are": "means over the cells", "cells_without_a_result": 0, "barrier_standard_error_eV": 1.58, "barrier_standard_error_is": "from these cells' scatter", "chemical_potentials_against_the_elements_eV": {"Al": -2.6, "Ga": -0.65, "N": -0.65, "Sc": -1.61, "As": -1.61}, "cells": [{"contact_face": "(111)", "contact_strains_percent": [-6.2, -6.2], "area_angstrom2": 34.3, "formula": "Al15As12Ga16N34Sc16", "electron_barrier_eV": 0.39, "hole_barrier_eV": 3.79, "interface_energy_J_per_m2": 0.62, "rough_electron_barrier_at_the_opposite_face_eV": 1.73, "k_mesh": [6, 6, 1], "largest_force_eV_per_angstrom": 0.091, "relaxation_settled": true, "thickest_mixed_layer_angstrom": 0.9, "contact_atoms": 28, "contact_atoms_over_3.6_angstrom_from_the_semiconductors": 15, "structure_from_the_learned_potential": {"lattice_angstrom": [[6.291, 0.0, 0.0], [3.145, 5.448, 0.0], [-1.914, -2.779, 36.585]], "species": ["As", "As", "As", "Sc", "Sc", "Sc", "N", "N", "Ga", "Ga", "N", "N", "N", "N", "Ga", "Ga", "Al", "Al", "Al", "Al", "N", "N", "N", "N", "Ga", "Ga", "Ga", "Ga", "N", "N", "N", "N", "Al", "Al", "Al", "Al", "N", "N", "N", "N", "Ga", "Ga", "Ga", "Ga", "N", "N", "N", "N", "Al", "Al", "Al", "Al", "N", "N", "N", "N", "Ga", "Ga", "Ga", "Ga", "N", "N", "N", "N", "Sc", "Al", "Al", "Al", "N", "N", "N", "N", "Sc", "Sc", "Sc", "As", "As", "As", "Sc", "Sc", "Sc", "As", "As", "As", "Sc", "Sc", "Sc", "As", "As", "As", "Sc", "Sc", "Sc"], "cartesian_positions_angstrom": [[4.038, 0.933, -12.721], [7.239, 2.866, -12.452], [4.09, 4.453, -12.448], [6.272, 0.943, -10.954], [3.103, 2.379, -10.656], [6.249, 4.948, -10.631], [1.754, 0.938, -9.916], [4.526, 0.941, -9.888], [1.6, 0.902, -8.008], [4.693, 0.904, -7.994], [1.577, 2.711, -7.286], [4.714, 2.715, -7.275], [6.294, 0.029, -7.313], [3.142, -0.019, -7.27], [3.147, 3.66, -7.883], [6.289, 3.613, -7.928], [0.002, 0.013, -5.39], [7.865, 2.718, -5.368], [6.291, 5.444, -5.376], [4.719, 2.719, -5.364], [4.718, 0.905, -4.815], [6.292, 3.626, -4.812], [1.574, 0.906, -4.814], [3.145, 3.638, -4.826], [4.718, 0.908, -2.846], [6.291, 3.632, -2.846], [1.573, 0.908, -2.846], [3.145, 3.632, -2.846], [0.0, 0.0, -2.178], [7.864, 2.724, -2.178], [6.291, 5.448, -2.178], [4.718, 2.724, -2.178], [0.0, 0.0, -0.286], [7.864, 2.724, -0.286], [6.291, 5.448, -0.286], [4.718, 2.724, -0.286], [4.718, 0.908, 0.286], [6.291, 3.632, 0.286], [1.573, 0.908, 0.286], [3.145, 3.632, 0.286], [4.718, 0.908, 2.252], [6.291, 3.632, 2.252], [1.573, 0.908, 2.252], [3.145, 3.632, 2.252], [0.0, 0.0, 2.919], [7.864, 2.724, 2.919], [6.291, 5.448, 2.919], [4.718, 2.724, 2.919], [0.001, -0.002, 4.793], [7.868, 2.726, 4.793], [6.292, 5.449, 4.811], [4.718, 2.727, 4.793], [4.73, 0.916, 5.387], [6.292, 3.618, 5.387], [1.56, 0.915, 5.387], [3.146, 3.632, 5.426], [1.542, 0.924, 7.315], [6.295, 3.601, 7.315], [4.744, 0.928, 7.314], [3.147, 3.633, 7.381], [3.144, 0.002, 7.854], [1.569, 2.718, 8.089], [6.284, 0.009, 8.089], [4.729, 2.725, 8.093], [3.142, 0.004, 9.849], [1.59, 2.726, 9.975], [9.425, 5.437, 9.975], [4.72, 2.737, 9.979], [3.15, 3.632, 10.567], [1.47, 0.945, 10.735], [6.316, 3.533, 10.752], [4.795, 0.976, 10.757], [6.318, 1.803, 12.212], [6.35, 5.415, 12.573], [3.194, 3.604, 12.679], [2.092, 1.774, 14.062], [5.309, 0.025, 14.069], [5.325, 3.571, 14.077], [4.249, 5.408, 15.78], [4.226, 1.792, 15.778], [7.401, 3.614, 15.777], [3.191, 3.605, 17.405], [6.342, 5.419, 17.4], [6.34, 1.79, 17.388], [2.143, 1.784, 19.086], [5.288, 3.602, 19.076], [8.44, 5.43, 19.086], [4.244, 5.404, 20.724], [4.241, 1.803, 20.724], [7.384, 3.607, 20.714], [3.133, 3.604, 22.432], [6.372, 5.44, 22.407], [6.373, 1.77, 22.4]]}, "structure_relaxed_in_r2scan": {"lattice_angstrom": [[6.291, 0.0, 0.0], [3.145, 5.448, 0.0], [-1.938, -2.804, 36.66]], "species": ["As", "As", "As", "Sc", "Sc", "Sc", "N", "N", "Ga", "Ga", "N", "N", "N", "N", "Ga", "Ga", "Al", "Al", "Al", "Al", "N", "N", "N", "N", "Ga", "Ga", "Ga", "Ga", "N", "N", "N", "N", "Al", "Al", "Al", "Al", "N", "N", "N", "N", "Ga", "Ga", "Ga", "Ga", "N", "N", "N", "N", "Al", "Al", "Al", "Al", "N", "N", "N", "N", "Ga", "Ga", "Ga", "Ga", "N", "N", "N", "N", "Sc", "Al", "Al", "Al", "N", "N", "N", "N", "Sc", "Sc", "Sc", "As", "As", "As", "Sc", "Sc", "Sc", "As", "As", "As", "Sc", "Sc", "Sc", "As", "As", "As", "Sc", "Sc", "Sc"], "cartesian_positions_angstrom": [[4.075, 0.945, -12.801], [7.292, 2.892, -12.56], [4.089, 4.48, -12.488], [6.293, 1.042, -11.0], [3.139, 2.318, -10.798], [6.25, 4.925, -10.717], [1.764, 0.951, -9.948], [4.55, 0.923, -9.913], [1.628, 0.896, -8.039], [4.668, 0.892, -8.02], [1.54, 2.706, -7.284], [4.742, 2.703, -7.267], [6.297, 0.049, -7.302], [3.142, -0.022, -7.257], [3.144, 3.641, -7.517], [6.276, 3.627, -8.191], [0.001, 0.041, -5.382], [7.829, 2.708, -5.384], [6.289, 5.438, -5.407], [4.748, 2.708, -5.376], [4.717, 0.905, -4.791], [6.29, 3.63, -4.785], [1.573, 0.908, -4.792], [3.143, 3.638, -4.848], [4.718, 0.908, -2.846], [6.291, 3.632, -2.846], [1.573, 0.908, -2.846], [3.145, 3.632, -2.846], [0.0, 0.0, -2.178], [7.864, 2.724, -2.178], [6.291, 5.448, -2.178], [4.718, 2.724, -2.178], [0.0, 0.0, -0.286], [7.864, 2.724, -0.286], [6.291, 5.448, -0.286], [4.718, 2.724, -0.286], [4.718, 0.908, 0.286], [6.291, 3.632, 0.286], [1.573, 0.908, 0.286], [3.145, 3.632, 0.286], [4.718, 0.908, 2.252], [6.291, 3.632, 2.252], [1.573, 0.908, 2.252], [3.145, 3.632, 2.252], [0.0, 0.0, 2.919], [7.864, 2.724, 2.919], [6.291, 5.448, 2.919], [4.718, 2.724, 2.919], [0.001, -0.002, 4.802], [7.868, 2.726, 4.802], [6.292, 5.449, 4.822], [4.718, 2.727, 4.802], [4.732, 0.917, 5.379], [6.294, 3.618, 5.38], [1.561, 0.915, 5.38], [3.148, 3.633, 5.42], [1.546, 0.922, 7.328], [6.298, 3.602, 7.327], [4.747, 0.928, 7.327], [3.15, 3.633, 7.397], [3.148, 0.002, 7.838], [1.572, 2.717, 8.071], [6.288, 0.009, 8.072], [4.733, 2.725, 8.073], [3.148, 0.006, 9.864], [1.587, 2.722, 9.991], [9.431, 5.444, 9.992], [4.729, 2.735, 9.994], [3.154, 3.632, 10.528], [1.487, 0.941, 10.711], [6.319, 3.546, 10.718], [4.793, 0.971, 10.722], [6.316, 1.807, 12.298], [6.336, 5.426, 12.607], [3.178, 3.616, 12.671], [2.086, 1.791, 14.074], [5.3, 0.027, 14.079], [5.304, 3.581, 14.081], [4.238, 5.411, 15.782], [4.212, 1.803, 15.781], [7.389, 3.627, 15.779], [3.18, 3.612, 17.417], [6.334, 5.43, 17.406], [6.333, 1.796, 17.387], [2.134, 1.79, 19.07], [5.283, 3.608, 19.046], [8.435, 5.439, 19.066], [4.247, 5.402, 20.72], [4.238, 1.81, 20.724], [7.378, 3.62, 20.709], [3.141, 3.608, 22.411], [6.371, 5.446, 22.4], [6.378, 1.781, 22.37]]}}, {"contact_face": "(100)", "contact_strains_percent": [-0.5, -4.2], "area_angstrom2": 42.8, "formula": "Al23As11Ga20N46Sc15", "electron_barrier_eV": 3.55, "hole_barrier_eV": 0.63, "interface_energy_J_per_m2": 1.57, "rough_electron_barrier_at_the_opposite_face_eV": -1.18, "depth_of_the_deepest_atom_whose_bonding_differs_from_the_bulks_angstrom": 5.2, "k_mesh": [6, 4, 1], "largest_force_eV_per_angstrom": 0.1, "relaxation_settled": true, "thickest_mixed_layer_angstrom": 2.7, "contact_atoms": 26, "contact_atoms_over_3.6_angstrom_from_the_semiconductors": 12, "structure_from_the_learned_potential": {"lattice_angstrom": [[4.718, 2.724, 0.0], [-6.291, 5.448, 0.0], [4.061, -0.752, 35.595]], "species": ["As", "As", "As", "Sc", "Sc", "Sc", "N", "Sc", "Sc", "As", "Sc", "As", "N", "Sc", "N", "N", "Al", "Al", "Al", "N", "N", "Al", "N", "N", "Ga", "Ga", "N", "Ga", "Ga", "N", "N", "Ga", "Al", "Al", "Al", "Al", "Al", "N", "N", "N", "N", "N", "Ga", "Ga", "Ga", "Ga", "Ga", "N", "N", "N", "N", "N", "Al", "Al", "Al", "Al", "Al", "N", "N", "N", "N", "N", "Ga", "Ga", "Ga", "Ga", "Ga", "N", "N", "N", "N", "N", "Al", "Al", "Al", "Al", "Al", "N", "N", "N", "N", "N", "Ga", "Ga", "Ga", "Ga", "Ga", "N", "N", "N", "N", "N", "Al", "Al", "Al", "Al", "N", "N", "Sc", "N", "N", "N", "Sc", "Sc", "As", "As", "As", "Sc", "Sc", "Sc", "Sc", "Sc", "As", "As", "As"], "cartesian_positions_angstrom": [[-1.324, 6.272, -16.123], [1.208, 1.686, -16.111], [-2.438, 2.593, -16.045], [3.573, 3.051, -16.105], [-0.075, 3.96, -16.062], [-3.678, 4.897, -16.046], [-3.484, 5.008, -13.814], [1.428, 1.078, -13.478], [-1.743, 6.079, -13.482], [3.382, 3.127, -13.281], [-2.805, 3.083, -13.36], [-0.124, 3.842, -13.143], [-4.761, 6.311, -11.288], [1.591, 2.908, -11.006], [-1.6, 6.303, -11.24], [-3.09, 3.439, -11.115], [-0.051, 5.348, -10.977], [-3.195, 5.37, -10.732], [-1.664, 8.169, -11.079], [3.326, 3.66, -10.028], [-0.086, 3.771, -9.955], [-1.49, 2.736, -10.532], [-3.181, 5.429, -8.885], [-6.278, 5.406, -7.319], [3.197, 3.632, -8.043], [0.028, 3.669, -8.003], [-1.592, 2.76, -7.37], [-1.816, 6.214, -7.629], [-4.535, 6.211, -7.673], [1.61, 2.691, -7.374], [-0.027, 5.485, -7.306], [-3.181, 3.88, -7.637], [-3.146, 5.447, -5.353], [-1.561, 2.718, -5.415], [-0.001, 5.436, -5.367], [-0.01, 0.006, -5.374], [1.582, 2.733, -5.416], [-4.734, 6.37, -4.828], [-3.14, 3.607, -4.825], [-1.559, 6.365, -4.81], [3.143, 3.636, -4.848], [0.004, 3.622, -4.852], [-4.718, 6.356, -2.846], [-3.145, 3.632, -2.846], [-1.573, 6.356, -2.846], [3.145, 3.632, -2.846], [0.0, 3.632, -2.846], [-3.145, 5.448, -2.178], [-1.573, 2.724, -2.178], [0.0, 5.448, -2.178], [0.0, 0.0, -2.178], [1.573, 2.724, -2.178], [-3.145, 5.448, -0.286], [-1.573, 2.724, -0.286], [0.0, 5.448, -0.286], [0.0, 0.0, -0.286], [1.573, 2.724, -0.286], [-4.718, 6.356, 0.286], [-3.145, 3.632, 0.286], [-1.573, 6.356, 0.286], [3.145, 3.632, 0.286], [0.0, 3.632, 0.286], [-4.718, 6.356, 2.252], [-3.145, 3.632, 2.252], [-1.573, 6.356, 2.252], [3.145, 3.632, 2.252], [0.0, 3.632, 2.252], [-3.145, 5.448, 2.919], [-1.573, 2.724, 2.919], [0.0, 5.448, 2.919], [0.0, 0.0, 2.919], [1.573, 2.724, 2.919], [-3.142, 5.444, 4.83], [-1.572, 2.721, 4.819], [0.004, 5.445, 4.814], [-0.001, 0.002, 4.816], [1.572, 2.733, 4.817], [-4.723, 6.369, 5.368], [-3.145, 3.616, 5.384], [-1.562, 6.359, 5.374], [3.145, 3.631, 5.396], [-0.004, 3.632, 5.396], [1.568, 0.941, 7.323], [-1.551, 6.36, 7.339], [-0.03, 3.636, 7.373], [3.151, 3.655, 7.373], [-3.136, 3.576, 7.363], [-3.153, 5.434, 7.868], [0.015, 0.013, 7.986], [1.563, 2.756, 8.029], [-0.011, 5.435, 8.048], [-1.56, 2.716, 8.081], [-3.164, 5.354, 9.708], [-6.177, 5.435, 9.874], [1.554, 2.763, 9.916], [-0.031, 5.512, 9.989], [-1.672, 6.335, 10.375], [-4.641, 6.384, 10.4], [-1.598, 2.703, 10.298], [-3.281, 3.735, 10.505], [3.216, 3.338, 10.675], [0.189, 3.773, 10.799], [-3.116, 7.007, 11.698], [0.354, 4.127, 12.858], [-1.999, 2.773, 13.776], [-1.079, 6.368, 13.808], [1.681, 1.94, 13.976], [-3.413, 4.91, 14.106], [-0.647, 0.603, 14.164], [-2.029, 2.769, 16.647], [1.637, 1.922, 16.734], [-0.99, 6.334, 16.67], [4.02, 3.226, 16.801], [-3.376, 5.024, 16.75], [0.334, 4.138, 16.754]]}, "structure_relaxed_in_r2scan": {"lattice_angstrom": [[4.718, 2.724, 0.0], [-6.291, 5.448, 0.0], [4.058, -0.771, 35.586]], "species": ["As", "As", "As", "Sc", "Sc", "Sc", "N", "Sc", "Sc", "As", "Sc", "As", "N", "Sc", "N", "N", "Al", "Al", "Al", "N", "N", "Al", "N", "N", "Ga", "Ga", "N", "Ga", "Ga", "N", "N", "Ga", "Al", "Al", "Al", "Al", "Al", "N", "N", "N", "N", "N", "Ga", "Ga", "Ga", "Ga", "Ga", "N", "N", "N", "N", "N", "Al", "Al", "Al", "Al", "Al", "N", "N", "N", "N", "N", "Ga", "Ga", "Ga", "Ga", "Ga", "N", "N", "N", "N", "N", "Al", "Al", "Al", "Al", "Al", "N", "N", "N", "N", "N", "Ga", "Ga", "Ga", "Ga", "Ga", "N", "N", "N", "N", "N", "Al", "Al", "Al", "Al", "N", "N", "Sc", "N", "N", "N", "Sc", "Sc", "As", "As", "As", "Sc", "Sc", "Sc", "Sc", "Sc", "As", "As", "As"], "cartesian_positions_angstrom": [[-1.338, 6.266, -16.1], [1.207, 1.692, -16.099], [-2.438, 2.597, -16.029], [3.571, 3.054, -16.102], [-0.081, 3.959, -16.058], [-3.7, 4.89, -16.062], [-3.513, 5.007, -13.776], [1.404, 1.089, -13.51], [-1.771, 6.07, -13.498], [3.366, 3.125, -13.248], [-2.832, 3.069, -13.41], [-0.145, 3.828, -13.099], [-4.772, 6.316, -11.203], [1.603, 2.906, -11.033], [-1.612, 6.303, -11.165], [-3.114, 3.447, -11.038], [-0.062, 5.34, -10.975], [-3.206, 5.357, -10.746], [-1.675, 8.164, -11.076], [3.32, 3.674, -10.024], [-0.085, 3.758, -9.947], [-1.46, 2.739, -10.649], [-3.206, 5.423, -8.848], [-6.286, 5.41, -7.332], [3.179, 3.64, -8.094], [0.004, 3.666, -8.045], [-1.602, 2.752, -7.359], [-1.821, 6.216, -7.643], [-4.616, 6.259, -7.8], [1.596, 2.694, -7.384], [-0.037, 5.485, -7.308], [-3.184, 3.811, -7.733], [-3.128, 5.452, -5.322], [-1.562, 2.718, -5.423], [0.006, 5.439, -5.374], [-0.004, 0.009, -5.388], [1.583, 2.732, -5.434], [-4.722, 6.367, -4.837], [-3.134, 3.616, -4.821], [-1.548, 6.371, -4.802], [3.146, 3.634, -4.852], [0.007, 3.623, -4.854], [-4.718, 6.356, -2.846], [-3.145, 3.632, -2.846], [-1.573, 6.356, -2.846], [3.145, 3.632, -2.846], [0.0, 3.632, -2.846], [-3.145, 5.448, -2.178], [-1.573, 2.724, -2.178], [0.0, 5.448, -2.178], [0.0, 0.0, -2.178], [1.573, 2.724, -2.178], [-3.145, 5.448, -0.286], [-1.573, 2.724, -0.286], [0.0, 5.448, -0.286], [0.0, 0.0, -0.286], [1.573, 2.724, -0.286], [-4.718, 6.356, 0.286], [-3.145, 3.632, 0.286], [-1.573, 6.356, 0.286], [3.145, 3.632, 0.286], [0.0, 3.632, 0.286], [-4.718, 6.356, 2.252], [-3.145, 3.632, 2.252], [-1.573, 6.356, 2.252], [3.145, 3.632, 2.252], [0.0, 3.632, 2.252], [-3.145, 5.448, 2.919], [-1.573, 2.724, 2.919], [0.0, 5.448, 2.919], [0.0, 0.0, 2.919], [1.573, 2.724, 2.919], [-3.143, 5.444, 4.844], [-1.573, 2.722, 4.831], [0.003, 5.446, 4.826], [-0.001, 0.004, 4.827], [1.571, 2.734, 4.827], [-4.722, 6.37, 5.358], [-3.144, 3.617, 5.376], [-1.562, 6.362, 5.363], [3.145, 3.633, 5.385], [-0.005, 3.633, 5.383], [1.568, 0.944, 7.328], [-1.549, 6.362, 7.342], [-0.028, 3.638, 7.373], [3.153, 3.655, 7.378], [-3.135, 3.578, 7.374], [-3.15, 5.44, 7.857], [0.017, 0.013, 7.976], [1.565, 2.758, 8.013], [-0.012, 5.436, 8.035], [-1.557, 2.716, 8.068], [-3.164, 5.367, 9.707], [-6.173, 5.437, 9.873], [1.551, 2.763, 9.91], [-0.035, 5.511, 9.989], [-1.668, 6.34, 10.374], [-4.643, 6.388, 10.394], [-1.596, 2.7, 10.303], [-3.277, 3.736, 10.47], [3.216, 3.339, 10.661], [0.184, 3.773, 10.783], [-3.117, 7.02, 11.696], [0.338, 4.106, 12.848], [-2.008, 2.757, 13.77], [-1.09, 6.361, 13.792], [1.663, 1.913, 13.98], [-3.426, 4.899, 14.121], [-0.665, 0.586, 14.212], [-2.029, 2.759, 16.649], [1.631, 1.892, 16.748], [-1.001, 6.328, 16.674], [4.009, 3.212, 16.837], [-3.38, 5.007, 16.771], [0.333, 4.127, 16.761]]}}], "notes_on_the_results": {"notes": ["in cells 1 and 2 one or more of the contact's atoms have at least four N neighbours, as in their nitride, which the mixed layer's thickness can miss; the barrier is that of this reacted interface", "in cell 1 the two interfaces together hold much more N than the semiconductor's formula gives, as the search could add and remove atoms; a real contact with less N to draw on could have another barrier", "in 1 of its 2 cells the two crystals have mixed, so the interface isn't abrupt: the barrier there is that of the mixed layer found, and not of the contact's own crystal and face, and the interface energy includes the heat of that reaction, as far as this thin cell and short search let it go", "the search could add or remove atoms at the chemical potentials given, as if from a reservoir, and the interface energy includes what that gained; had the two crystals been their only source, with pure elements left over or the alloy's proportions shifted, the same cells would give 2.86 J/m², or less if those elements reacted in turn"]}, "run_times": ["structure search with the learned potential PET-MAD, 2 runs (93 to 115 atoms): 575 to 701 s each on 16 vCPUs (AMD EPYC).", "r²SCAN relaxation in our DFT code, 2 runs (93 to 115 atoms): 147 to 233 s each on 16 vCPUs (AMD EPYC).", "r²SCAN single point in our DFT code (93 atoms): 239 s on 16 vCPUs (AMD EPYC).", "r²SCAN single point in our DFT code (115 atoms): 91 s on 16 vCPUs (AMD EPYC)."]}